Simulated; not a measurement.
{"formula": "Ag2TeSe", "space_group": "Cm", "property": "electric field gradients and quadrupole couplings", "method": {"name": "r²SCAN+rVV10", "program": "dft", "known_error": "In our tests on 74 crystals, 83 quadrupole couplings of various elements lay typically 10% from the measured ones, and within 25% four times in five, though small ones can be far off."}, "notes": ["The gradients are for atoms at rest. Vzz is the tensor's principal value of largest size. A site's number counts its element's sites in the structure's order.", "Spin–orbit coupling is left out, which can move the gradients at and beside Te. In our tests it moved some heavy elements' by next to nothing, and Bi's in Bi₂Se₃ by over half.", "The remaining notes are on the crystal's structure and ground state.", "r²SCAN+rVV10 puts Cu's and Ag's filled d levels too high, so such a compound's gap is typically 0.6 to 1.1 eV too narrow, and can close."], "caution": "Some of these results are doubtful; see the notes after them.", "values": {"sites": {"Ag1": {"Vzz_1e21_V_per_m2": 15.3, "asymmetry": 0.04, "Vzz_axis": "at 77° to its shortest bond (to Te)"}, "Ag2": {"Vzz_1e21_V_per_m2": 12.5, "asymmetry": 0.04, "Vzz_axis": "at 87° to its shortest bond (to Se)"}, "Te": {"Vzz_1e21_V_per_m2": 67.6, "asymmetry": 0.12}, "Se": {"Vzz_1e21_V_per_m2": 33.5, "asymmetry": 0.06}}}, "structure": {"cell": {"a": 8.129, "b": 4.551, "c": 5.925, "beta": 105.25}, "sites": [["Ag", "2a", 0, 0, 0], ["Ag", "2a", 0.1098, 0, 0.5674], ["Te", "2a", 0.343, 0, 0.0748], ["Se", "2a", 0.4321, 0, 0.5435]], "relaxed_in": "r²SCAN+rVV10", "starting_structure": "a calculated one from the Alexandria database"}, "ground_state": {"method": "r²SCAN+rVV10", "program": "dft", "energy_above_hull_meV_per_atom": 104, "magnetic_order": "none"}, "notes_on_the_results": {"notes": ["By Löwdin's projections, Ag1's d orbitals hold 9.87 electrons, and dxy + dx²−y² − (dxz + dyz)/2 − dz² is 0.00, with z along the axis of Vzz; Ag2's d orbitals hold 9.88 electrons, and dxy + dx²−y² − (dxz + dyz)/2 − dz² is +0.02, with z along the axis of Vzz. These counts move charge from anions to cations, so they compare only between sites with like neighbours, and to about 0.03 electron. A positive imbalance makes Vzz more positive, but uneven p orbitals, which aren't counted, often outweigh it.", "At Te and Se, a coarser mesh of k-points may change the gradient by up to a quarter, or by 0.04 × 10²¹ V/m² where it is small."]}, "run_times": {"this_property": ["r²SCAN+rVV10 single point with electric field gradients, 2 runs (4 atoms): 30 s (3,750 k-points) and 72 s (10,290 k-points) on 16 vCPUs (AMD EPYC).", "r²SCAN+rVV10 single point (4 atoms, 2,160 k-points): 37 s on 16 vCPUs (AMD EPYC).", "Together these used 37 vCPU-minutes."]}}